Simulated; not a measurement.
{"formula": "BaZrBr6", "space_group": "C2/m", "property": "refractive index and optical absorption", "method": {"name": "r²SCAN+rVV10 by independent particles, moved to HSE06's gap, without excitons, local fields, phonons or spin–orbit coupling", "program": "dft", "known_error": "In our tests on 54 crystals with direct gaps over 1.2 eV, it missed the refractive index measured below the gap by 3% on average, while Abbe numbers were about a quarter too high, and absorption near the edge was often only half the measured."}, "notes": ["Local fields would lower the index and the absorption most for light polarised perpendicular to its layers. In our tests on four layered semiconductors, that index less the one within the layers was 0.2 to 0.6 too high, so a large birefringence may be half the real one, and a small one many times too small or of the wrong sign.", "The onsets share the error of HSE06's gap. In our tests on 150 semiconductors to which it gave 1 to 4 eV, HSE06 missed the measured gap by 0.3 eV on average, and was up to about 1 eV too narrow in ionic ones.", "Coordinates of k are in the reciprocal axes of the conventional cell.", "The remaining notes are on the crystal's structure and ground state.", "The gap of a halide in r²SCAN+rVV10 is typically 25 to 35% too narrow, by our tests."], "structure": {"cell": {"a": 7.754, "b": 10.945, "c": 6.692, "beta": 104.73}, "sites": [["Ba", "2a", 0, 0, 0], ["Zr", "2d", 0, 0.5, 0.5], ["Br", "4i", 0.2266, 0, 0.6589], ["Br", "8j", 0.1569, 0.3304, 0.7631]], "relaxed_in": "r²SCAN+rVV10", "starting_structure": "a calculated one from the Alexandria database"}, "values": {"refractive_index_at_long_wavelengths": 1.98, "electronic_permittivity": 3.92, "refractive_index_at_589_nm": 2.06, "refractive_index_at_589_nm_by_polarisation": {"along b": 2.04, "perpendicular to the ab plane": 2.06, "along a": 2.09}, "birefringence_at_long_wavelengths": 0.049, "birefringence_at_589_nm": 0.057, "abbe_number": 15, "onset_of_direct_absorption_at_1_per_μm_eV": 3.81, "onset_above_band_gap_eV": 0.28, "onset_of_direct_absorption_at_10_per_μm_eV": 3.99, "direct_absorption_at_589_nm_per_μm": 0, "efficiency_of_an_ideal_solar_cell_0.5_μm_thick_by_direct_absorption_percent": 0.3}, "ground_state": {"method": "r²SCAN+rVV10", "program": "dft", "energy_above_hull_meV_per_atom": 53, "magnetic_order": "none"}, "notes_on_the_results": {"notes": ["Every transition is moved up by 0.74 eV, which makes the least direct gap 3.74 eV, as in HSE06. The band gap in HSE06 is 3.52 eV, and without phonons nothing is absorbed between the two.", "The transition across r²SCAN+rVV10's least direct gap, at a point near k = (0.36, 0, 0.42), is forbidden or nearly so: its Kane energy 2|p|²/m is under 0.01 eV. The first transition at that point whose mean Kane energy is 1 eV or more lies 2.61 eV higher.", "Some polarisation reaches 1 per μm at 3.77 eV, and at 3.90 eV all of them do, a spread of 0.13 eV. The first polarisation lies at 14° from a and the last at 40° from c, 78° apart.", "Up to 11 eV, the mean ε₂, smoothed by 0.1 eV, has peaks of 4.6 at 4.2 eV, 4.0 at 6.6 eV and 4.3 at 7.7 eV."]}, "run_times": {"this_property": ["HSE06 single point with band energies (8 atoms, 36 k-points, bands at 6 k-points): 9 s on 16 vCPUs (AMD EPYC).", "r²SCAN+rVV10 single point with independent-particle optics (8 atoms, 80 k-points, 90 bands, k·p interpolation between the k-points): 51 s on 4 vCPUs (Intel Xeon).", "r²SCAN+rVV10 single point with independent-particle optics (8 atoms, 80 k-points, 1 k-point for the optics, 30 empty bands): 37 s on 4 vCPUs (Intel Xeon).", "Together these used 8.3 vCPU-minutes."]}}